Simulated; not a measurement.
{"series": "A free film of a compound in the phase tetragonal (P4₂/nmc) with (101) faces, 5 layers of cations thick, at its crystal's own lattice, with 1 × (O replaced by 2 Cl) on each face of the cell", "what_changes": "the compound", "about": "These values are gathered from the members' own records, and the series may have further members that aren't given here. A pair of members is compared in the methods that have both. The methods disagree on it if two put it in opposite orders, each by more than any stated margin, and it's otherwise too close to tell if one is within that margin. Signs are counted likewise. A percentage is null where the mean size is within the margin. Agreement between methods doesn't show that they're right.", "quantities": [{"quantity": "the mean surface energy of its two faces, against free HCl and H2O at 0 K, in J/m²", "methods_and_checks": ["Single points, in VASP unless another code is named, on r²SCAN+rVV10 structures that the learned potential PET-MAD searched, at 0 K with static nuclei. One-shot HSE06 is HSE06's energy and levels on r²SCAN+rVV10's orbitals, without self-consistency. It hasn't been checked against measurements. A search with twice the effort, from another seed, found a lower form, by over 0.02 J/m², in 3 of 34 films with an ending or moved ions that keep their phase. The largest gain was 0.09 J/m², or 8% of their mean surface energy. The records give the forms so found, but a film with no such start may have missed as much."], "members": [{"member": "HfO2", "note": "The bare film that its change counts from is only metastable, 0.09 J/m² over one that has left the phase, in r²SCAN+rVV10.", "r²SCAN+rVV10": 0.74, "r²SCAN": 0.567, "PBEsol": 0.519, "LDA": 0.655, "one-shot HSE06": 0.47}, {"member": "ZrO2", "r²SCAN+rVV10": 0.668, "r²SCAN": 0.511, "PBEsol": 0.484, "LDA": 0.616, "one-shot HSE06": 0.446}, {"member": "Hf0.5Zr0.5O2", "note": "The bare film that its change counts from is only metastable, 0.03 J/m² over one that has left the phase, in r²SCAN+rVV10.", "r²SCAN+rVV10": 0.699, "r²SCAN": 0.534, "PBEsol": 0.499, "LDA": 0.634, "one-shot HSE06": 0.453}], "agreement": {"margin": 0.02, "all methods": {"on_each_member's_sign": {"agree": 3, "disagree": 0}, "on_each_pair's_order": {"agree": 1, "disagree": 0, "too_close_to_tell": 2}}, "r²SCAN against r²SCAN+rVV10": {"on_each_member's_sign": {"agree": 3, "disagree": 0}, "on_each_pair's_order": {"agree": 3, "disagree": 0}, "mean_difference": -0.165, "mean_absolute_difference_as_percent_of_the_mean_size": 23.5, "mean_absolute_difference_in_changes_between_members_as_percent_of_their_mean_size": 22.2}, "PBEsol against r²SCAN+rVV10": {"on_each_member's_sign": {"agree": 3, "disagree": 0}, "on_each_pair's_order": {"agree": 1, "disagree": 0, "too_close_to_tell": 2}, "mean_difference": -0.202, "mean_absolute_difference_as_percent_of_the_mean_size": 28.7, "mean_absolute_difference_in_changes_between_members_as_percent_of_their_mean_size": 51.4}, "LDA against r²SCAN+rVV10": {"on_each_member's_sign": {"agree": 3, "disagree": 0}, "on_each_pair's_order": {"agree": 2, "disagree": 0, "too_close_to_tell": 1}, "mean_difference": -0.0673, "mean_absolute_difference_as_percent_of_the_mean_size": 9.6, "mean_absolute_difference_in_changes_between_members_as_percent_of_their_mean_size": 45.8}, "one-shot HSE06 against r²SCAN+rVV10": {"on_each_member's_sign": {"agree": 3, "disagree": 0}, "on_each_pair's_order": {"agree": 1, "disagree": 0, "too_close_to_tell": 2}, "mean_difference": -0.246, "mean_absolute_difference_as_percent_of_the_mean_size": 35.0, "mean_absolute_difference_in_changes_between_members_as_percent_of_their_mean_size": 66.7}}}, {"quantity": "the film's energy over the compound's usual crystal, against free HCl and H2O at 0 K, in meV per cation", "methods_and_checks": ["Single points, in VASP unless another code is named, on r²SCAN+rVV10 structures that the learned potential PET-MAD searched, at 0 K with static nuclei. One-shot HSE06 is HSE06's energy and levels on r²SCAN+rVV10's orbitals, without self-consistency. It hasn't been checked against measurements. A search with twice the effort, from another seed, found a lower form, by over 0.02 J/m², in 3 of 34 films with an ending or moved ions that keep their phase. The largest gain was 0.09 J/m², or 8% of their mean surface energy. The records give the forms so found, but a film with no such start may have missed as much."], "members": [{"member": "HfO2", "note": "The bare film that its change counts from is only metastable, 0.09 J/m² over one that has left the phase, in r²SCAN+rVV10.", "r²SCAN+rVV10": 334.3, "r²SCAN": 305.7, "PBEsol": 279.6, "LDA": 297.3, "one-shot HSE06": 286.7}, {"member": "ZrO2", "r²SCAN+rVV10": 250.4, "r²SCAN": 224.8, "PBEsol": 216.1, "LDA": 229.6, "one-shot HSE06": 223.1}, {"member": "Hf0.5Zr0.5O2", "note": "The bare film that its change counts from is only metastable, 0.03 J/m² over one that has left the phase, in r²SCAN+rVV10.", "r²SCAN+rVV10": 291.6, "r²SCAN": 264.3, "PBEsol": 247.2, "LDA": 263.1, "one-shot HSE06": 253.5}], "agreement": {"margin": 3.0, "all methods": {"on_each_member's_sign": {"agree": 3, "disagree": 0}, "on_each_pair's_order": {"agree": 3, "disagree": 0}}, "r²SCAN against r²SCAN+rVV10": {"on_each_member's_sign": {"agree": 3, "disagree": 0}, "on_each_pair's_order": {"agree": 3, "disagree": 0}, "mean_difference": -27.2, "mean_absolute_difference_as_percent_of_the_mean_size": 9.3, "mean_absolute_difference_in_changes_between_members_as_percent_of_their_mean_size": 3.6}, "PBEsol against r²SCAN+rVV10": {"on_each_member's_sign": {"agree": 3, "disagree": 0}, "on_each_pair's_order": {"agree": 3, "disagree": 0}, "mean_difference": -44.5, "mean_absolute_difference_as_percent_of_the_mean_size": 15.2, "mean_absolute_difference_in_changes_between_members_as_percent_of_their_mean_size": 24.3}, "LDA against r²SCAN+rVV10": {"on_each_member's_sign": {"agree": 3, "disagree": 0}, "on_each_pair's_order": {"agree": 3, "disagree": 0}, "mean_difference": -28.8, "mean_absolute_difference_as_percent_of_the_mean_size": 9.8, "mean_absolute_difference_in_changes_between_members_as_percent_of_their_mean_size": 19.3}, "one-shot HSE06 against r²SCAN+rVV10": {"on_each_member's_sign": {"agree": 3, "disagree": 0}, "on_each_pair's_order": {"agree": 3, "disagree": 0}, "mean_difference": -37.7, "mean_absolute_difference_as_percent_of_the_mean_size": 12.9, "mean_absolute_difference_in_changes_between_members_as_percent_of_their_mean_size": 24.2}}}, {"quantity": "the film's gap, in eV", "methods_and_checks": ["Single points, in VASP unless another code is named, on r²SCAN+rVV10 structures that the learned potential PET-MAD searched, at 0 K with static nuclei. One-shot HSE06 is HSE06's energy and levels on r²SCAN+rVV10's orbitals, without self-consistency. The crystals' ionisation energies in HSE06, one-shot or self-consistent, against 9 from photoemission on oxides and GaN: 7% off on average (our mark is 10%), and 3 are too large in size; the changes between them are 71% off (mark 50%), and 24 of 27 go the right way. This missed our marks. A search with twice the effort, from another seed, found a lower form, by over 0.02 J/m², in 3 of 34 films with an ending or moved ions that keep their phase. The largest gain was 0.09 J/m², or 8% of their mean surface energy. The records give the forms so found, but a film with no such start may have missed as much. One-shot gaps are wider than self-consistent ones by 10% in TiO2, 32% in CeO2, and within 5% of them in our other compounds that had both."], "members": [{"member": "HfO2", "note": "The bare film that its change counts from is only metastable, 0.09 J/m² over one that has left the phase, in r²SCAN+rVV10.", "r²SCAN+rVV10": 4.35, "one-shot HSE06": 5.52}, {"member": "ZrO2", "r²SCAN+rVV10": 3.91, "one-shot HSE06": 5.08}, {"member": "Hf0.5Zr0.5O2", "note": "The bare film that its change counts from is only metastable, 0.03 J/m² over one that has left the phase, in r²SCAN+rVV10.", "r²SCAN+rVV10": 4.04, "one-shot HSE06": 5.23}], "agreement": {"margin": 0.05, "one-shot HSE06 against r²SCAN+rVV10": {"on_each_member's_sign": {"agree": 3, "disagree": 0}, "on_each_pair's_order": {"agree": 3, "disagree": 0}, "mean_difference": 1.18, "mean_absolute_difference_as_percent_of_the_mean_size": 28.7, "mean_absolute_difference_in_changes_between_members_as_percent_of_their_mean_size": 4.5}}}, {"quantity": "the crystal's ionisation energy through the film's faces, as their mean, in eV", "methods_and_checks": ["Single points, in VASP unless another code is named, on r²SCAN+rVV10 structures that the learned potential PET-MAD searched, at 0 K with static nuclei. One-shot HSE06 is HSE06's energy and levels on r²SCAN+rVV10's orbitals, without self-consistency. The crystals' ionisation energies in HSE06, one-shot or self-consistent, against 9 from photoemission on oxides and GaN: 7% off on average (our mark is 10%), and 3 are too large in size; the changes between them are 71% off (mark 50%), and 24 of 27 go the right way. This missed our marks. A search with twice the effort, from another seed, found a lower form, by over 0.02 J/m², in 3 of 34 films with an ending or moved ions that keep their phase. The largest gain was 0.09 J/m², or 8% of their mean surface energy. The records give the forms so found, but a film with no such start may have missed as much. One-shot gaps are wider than self-consistent ones by 10% in TiO2, 32% in CeO2, and within 5% of them in our other compounds that had both."], "members": [{"member": "HfO2", "note": "The bare film that its change counts from is only metastable, 0.09 J/m² over one that has left the phase, in r²SCAN+rVV10.", "r²SCAN+rVV10": 8.69, "one-shot HSE06": 9.4}, {"member": "ZrO2", "r²SCAN+rVV10": 8.69, "one-shot HSE06": 9.41}, {"member": "Hf0.5Zr0.5O2", "note": "The bare film that its change counts from is only metastable, 0.03 J/m² over one that has left the phase, in r²SCAN+rVV10.", "r²SCAN+rVV10": 8.7, "one-shot HSE06": 9.4}], "agreement": {"margin": 0.05, "one-shot HSE06 against r²SCAN+rVV10": {"on_each_member's_sign": {"agree": 3, "disagree": 0}, "on_each_pair's_order": {"agree": 0, "disagree": 0, "too_close_to_tell": 3}, "mean_difference": 0.71, "mean_absolute_difference_as_percent_of_the_mean_size": 8.2, "mean_absolute_difference_in_changes_between_members_as_percent_of_their_mean_size": null}}}, {"quantity": "the energy of the change from the bare film, against free HCl and H2O at 0 K, in eV for each (O replaced by 2 Cl)", "methods_and_checks": ["Single points, in VASP unless another code is named, on r²SCAN+rVV10 structures that the learned potential PET-MAD searched, at 0 K with static nuclei. One-shot HSE06 is HSE06's energy and levels on r²SCAN+rVV10's orbitals, without self-consistency. It hasn't been checked against measurements. A search with twice the effort, from another seed, found a lower form, by over 0.02 J/m², in 3 of 34 films with an ending or moved ions that keep their phase. The largest gain was 0.09 J/m², or 8% of their mean surface energy. The records give the forms so found, but a film with no such start may have missed as much."], "members": [{"member": "HfO2", "note": "The bare film that its change counts from is only metastable, 0.09 J/m² over one that has left the phase, in r²SCAN+rVV10.", "r²SCAN+rVV10": -2.278, "r²SCAN": -2.089, "PBEsol": -2.017, "LDA": -2.295, "one-shot HSE06": -2.043}, {"member": "ZrO2", "r²SCAN+rVV10": -2.251, "r²SCAN": -2.065, "PBEsol": -2.006, "LDA": -2.256, "one-shot HSE06": -2.027}, {"member": "Hf0.5Zr0.5O2", "note": "The bare film that its change counts from is only metastable, 0.03 J/m² over one that has left the phase, in r²SCAN+rVV10.", "r²SCAN+rVV10": -2.275, "r²SCAN": -2.089, "PBEsol": -2.019, "LDA": -2.279, "one-shot HSE06": -2.044}], "agreement": {"margin": 0.03, "all methods": {"on_each_member's_sign": {"agree": 3, "disagree": 0}, "on_each_pair's_order": {"agree": 0, "disagree": 0, "too_close_to_tell": 3}}, "r²SCAN against r²SCAN+rVV10": {"on_each_member's_sign": {"agree": 3, "disagree": 0}, "on_each_pair's_order": {"agree": 0, "disagree": 0, "too_close_to_tell": 3}, "mean_difference": 0.187, "mean_absolute_difference_as_percent_of_the_mean_size": 8.2, "mean_absolute_difference_in_changes_between_members_as_percent_of_their_mean_size": null}, "PBEsol against r²SCAN+rVV10": {"on_each_member's_sign": {"agree": 3, "disagree": 0}, "on_each_pair's_order": {"agree": 0, "disagree": 0, "too_close_to_tell": 3}, "mean_difference": 0.254, "mean_absolute_difference_as_percent_of_the_mean_size": 11.2, "mean_absolute_difference_in_changes_between_members_as_percent_of_their_mean_size": null}, "LDA against r²SCAN+rVV10": {"on_each_member's_sign": {"agree": 3, "disagree": 0}, "on_each_pair's_order": {"agree": 0, "disagree": 0, "too_close_to_tell": 3}, "mean_difference": -0.00867, "mean_absolute_difference_as_percent_of_the_mean_size": 0.4, "mean_absolute_difference_in_changes_between_members_as_percent_of_their_mean_size": null}, "one-shot HSE06 against r²SCAN+rVV10": {"on_each_member's_sign": {"agree": 3, "disagree": 0}, "on_each_pair's_order": {"agree": 0, "disagree": 0, "too_close_to_tell": 3}, "mean_difference": 0.23, "mean_absolute_difference_as_percent_of_the_mean_size": 10.1, "mean_absolute_difference_in_changes_between_members_as_percent_of_their_mean_size": null}}}, {"quantity": "the mean surface stress, in N/m", "methods_and_checks": ["Single points, in VASP unless another code is named, on r²SCAN+rVV10 structures that the learned potential PET-MAD searched, at 0 K with static nuclei. One-shot HSE06 is HSE06's energy and levels on r²SCAN+rVV10's orbitals, without self-consistency. It hasn't been checked against measurements. A search with twice the effort, from another seed, found a lower form, by over 0.02 J/m², in 3 of 34 films with an ending or moved ions that keep their phase. The largest gain was 0.09 J/m², or 8% of their mean surface energy. The records give the forms so found, but a film with no such start may have missed as much."], "members": [{"member": "HfO2", "note": "The bare film that its change counts from is only metastable, 0.09 J/m² over one that has left the phase, in r²SCAN+rVV10.", "r²SCAN+rVV10": 2.32}, {"member": "ZrO2", "r²SCAN+rVV10": 2.08}, {"member": "Hf0.5Zr0.5O2", "note": "The bare film that its change counts from is only metastable, 0.03 J/m² over one that has left the phase, in r²SCAN+rVV10.", "r²SCAN+rVV10": 2.22}]}]}